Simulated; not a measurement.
{"formula": "Fe3BO6", "space_group": "Pnma", "property": "lattice thermal conductivity", "of": {"temperature_K": 600}, "method": {"name": "the phonons' Boltzmann equation with three-phonon, four-phonon and isotope scattering but none by spins, and wave-like tunnelling between branches, on forces from r²SCAN+U", "program": "The DFT code, phono3py 4.13 and FourPhonon 1.3, with our own scripts for the force constants", "known_error": "In our test of r²SCAN near 300 K on 44 crystals that are bonded in three dimensions, it lay typically 13% above single crystals' measured values and 50% above polycrystals', and one in ten was off by a factor of 2. None of those was a metal or a magnet, or held hydrogen."}, "notes": ["The conductivity is a mean over directions, for the perfect lattice as it is at 0 K, whether or not that survives to this temperature.", "The force constants were fitted to the forces in 36 randomly displaced supercells, with Born charges found by perturbation theory with PBEsol+U, on the crystal as relaxed in that, with a U of 3.5 eV on Fe.", "The forces are those of the antiferromagnetic state that was calculated, at 0 K. Heat that the spins carry is left out, and so is their scattering of phonons. That scattering would lower the lattice's part, above all where the spins are disordered. In our test at 300 K, MnF₂, MnO and MnTe, and NiO and Fe₂O₃ with a U, came out at 0.7 to 1.4 times their measured conductivities, but Cr₂O₃ at 3.4 times.", "The strongest bonds set the cubic forces' share, which says little of a loosely held atom.", "The carriers' medians are weighted by the heat that each mode carries, and that of the free path needn't be the product of the other two. These medians follow whichever modes still carry the heat, so more scattering can raise them.", "Branches are counted from the lowest at each wavevector.", "The phonons' mesh has 105 wavevectors, and a listed mode's share of the heat is that of all its equivalent wavevectors together. The modes nearest Γ also stand for the longer waves that the mesh misses, so their shares, and those of the lowest frequencies, depend on the mesh.", "Tunnelling between branches is in the conductivity, and is left out of the shares of the heat and of the medians.", "An element's sites are numbered in the order in which the structure lists them.", "The heat capacity and the diffusivity too are the vibrations' alone.", "Wavevectors q are in the reciprocal axes of the conventional cell.", "The remaining notes are on the crystal's structure and ground state.", "In our tests on oxides, the gap in r²SCAN with a U missed measured ones by 0.5 eV on average, and was about as often too wide as too narrow.", "r²SCAN+U can choose the wrong magnetic order, or give one to a crystal that really has none."], "values": {"conductivity_W_per_m_K": 3.6, "conductivity_by_axis_W_per_m_K": {"a": 3.2, "b": 3.8, "c": 3.8}, "isotopically_pure_conductivity_W_per_m_K": 3.6, "conductivity_in_100_nm_grains_W_per_m_K": 3.0, "conductivity_by_axis_within_one_100_nm_grain_W_per_m_K": {"a": 2.7, "b": 3.2, "c": 3.1}, "frequency_below_which_heat_is_carried_in_100_nm_grains_cm-1": {"50%": 90, "90%": 262}, "percent_of_heat_by_the_lowest_three_branches_in_100_nm_grains": 61, "lattice_thermal_diffusivity_mm2_per_s": 0.94, "isochoric_heat_capacity_MJ_per_m3_K": 3.84, "heat_carriers": {"median_free_path_nm": 18, "median_speed_km_per_s": 4.0, "median_lifetime_ps": 4.0, "percent_of_heat_capacity_that_carries_half_the_heat": 0.46}, "frequency_below_which_heat_is_carried_cm-1": {"50%": 87, "90%": 226}, "percent_of_heat_by_frequency_cm-1": {"0 to 100": 62, "100 to 150": 20, "150 to 200": 6, "200 to 250": 3, "250 to 300": 2, "300 to 350": 1, "350 to 400": 1, "400 to 450": 0, "over 450": 5}, "percent_of_heat_by_branch": {"1": 23, "2": 27, "3": 17, "4": 6, "5": 7, "6": 1, "7 to 120": 20}, "modes_that_carry_the_most_heat": [{"branch": 3, "at": "q = (0, 0, 1/7)", "equivalent_wavevectors": 2, "frequency_cm-1": 87, "speed_km_per_s": 7.7, "lifetime_ps": 6.7, "percent_of_heat": 5.9}, {"branch": 3, "at": "q = (0, 1/5, 0)", "equivalent_wavevectors": 2, "frequency_cm-1": 63, "speed_km_per_s": 7.8, "lifetime_ps": 9.2, "percent_of_heat": 5.2}, {"branch": 2, "at": "q = (0, 1/5, 1/7)", "equivalent_wavevectors": 4, "frequency_cm-1": 58, "speed_km_per_s": 4.2, "lifetime_ps": 13, "percent_of_heat": 5.1}, {"branch": 2, "at": "q = (1/3, 0, 1/7)", "equivalent_wavevectors": 4, "frequency_cm-1": 67, "speed_km_per_s": 4.1, "lifetime_ps": 10.0, "percent_of_heat": 4.1}, {"branch": 2, "at": "q = (1/3, 1/5, 1/7)", "equivalent_wavevectors": 8, "frequency_cm-1": 74, "speed_km_per_s": 4.0, "lifetime_ps": 5.0, "percent_of_heat": 3.4}, {"branch": 4, "at": "q = (1/3, 0, 0)", "equivalent_wavevectors": 2, "frequency_cm-1": 88, "speed_km_per_s": 7.4, "lifetime_ps": 3.8, "percent_of_heat": 3.3}, {"branch": 5, "at": "q = (1/3, 1/5, 0)", "equivalent_wavevectors": 4, "frequency_cm-1": 105, "speed_km_per_s": 6.7, "lifetime_ps": 2.9, "percent_of_heat": 3.3}, {"branch": 1, "at": "q = (1/3, 1/5, 0)", "equivalent_wavevectors": 4, "frequency_cm-1": 58, "speed_km_per_s": 4.1, "lifetime_ps": 7.3, "percent_of_heat": 3.0}], "heat_capacity_weighted_anharmonic_linewidth_percent_of_frequency": 3.8, "cubic_forces_at_classical_thermal_displacements_percent_of_harmonic": 19, "four_phonon_percent_of_heat_carrying_phonons_scattering": 10, "tunnelling_percent_of_conductivity": 21}, "structure": {"cell": {"a": 10.06, "b": 8.549, "c": 4.474}, "sites": [["Fe", "4c", 0.0874, 0.25, 0.0256], ["Fe", "8d", 0.1288, 0.5646, 0.5195], ["B", "4c", 0.2827, 0.25, 0.5894], ["O", "4c", 0.2814, 0.25, 0.2684], ["O", "4c", 0.4189, 0.25, 0.7249], ["O", "8d", 0.0348, 0.0824, 0.2656], ["O", "8d", 0.2148, 0.1119, 0.7342]], "relaxed_in": "r²SCAN+U (U = 2.5 eV on Fe)", "starting_structure": "a measured one from the Crystallography Open Database"}, "ground_state": {"method": "r²SCAN+U", "program": "dft", "energy_above_hull_meV_per_atom": 3, "magnetic_order": "antiferromagnetic"}, "notes_on_the_results": {"notes": ["The conductivity would be 9% higher without four-phonon scattering, and unchanged in the relaxation-time approximation.", "Our own correction for the longest sound waves, which phono3py's mesh samples poorly, gives 17% of the conductivity.", "The grains' walls are taken to scatter every phonon. The conductivity in grains includes 0.76 W/(m K) of tunnelling, which was calculated again with the walls' scattering added to the modes' widths. The values by axis within one grain include tunnelling.", "Tunnelling isn't calculated again for the mean values without four-phonon scattering and with one isotope of each element, but is held at 0.76 W/(m K).", "By the fitted force constants, the lowest optical mode at Γ is 111 cm⁻¹, moving the atoms mostly along b, with 65% of its kinetic energy on Fe (63% on Fe2) and 29% on O (20% on O4); and the lowest mode of the waves that double the cell, at q = (1/2, 0, 0), is 67 cm⁻¹, moving the atoms mostly along b, with 65% of its kinetic energy on Fe (45% on Fe2 and 20% on Fe1) and 31% on O (12% on O4). A mode can be low because its atoms are heavy, so these shares needn't show which atom is held most loosely.", "A separate calculation of its harmonic spectrum, by frozen waves, found no imaginary mode at its own wavevectors."]}, "run_times": {"this_property": ["Drawing of randomly displaced supercells: 3 s on 4 vCPUs (AMD EPYC).", "r²SCAN+U single point, 40 runs (spin-polarised): from 24 s (120 atoms, 3 k-points) to 82 s (200 atoms, 4 k-points) on 16 vCPUs (AMD EPYC), summing to 31 min.", "PBEsol+U single point, 2 runs (40 atoms, spin-polarised): 18 s (45 k-points) and 26 s (108 k-points) on 16 vCPUs (AMD EPYC).", "PBEsol+U relaxation (40 atoms, 45 k-points, spin-polarised, 5 steps): 25 s on 16 vCPUs (AMD EPYC).", "PBEsol+U single point with band energies, 3 runs (40 atoms, 108 k-points, spin-polarised): from 36 s (bands at 17 k-points) to 51 s (bands at 71 k-points) on 16 vCPUs (AMD EPYC), summing to 2.1 min.", "PBEsol+U DFPT permittivity and Born charges with their ground state (40 atoms, 40 k-points, further k-points of its own for the field's response, spin-polarised): 2.5 min on 16 vCPUs (AMD EPYC).", "phono3py and FourPhonon, phonon Boltzmann transport with three-phonon scattering and randomly sampled four-phonon processes, after a fit of force constants to given forces (40 atoms, 105 three-phonon q-points): 6.8 min on 16 vCPUs (AMD EPYC).", "Together these used 12 vCPU-hours."]}}